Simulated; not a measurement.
{"film": "CoSi2", "face": "CoSi₂(110)", "precursor": "Co(iPr-dad)2", "co_reactants": ["Si2H6"], "abbreviations": {"iPr-dad": "1,4-diisopropyl-1,4-diazabutadiene, C8H16N2"}, "about": "A calculated cycle of thermal atomic layer deposition (ALD), in growth on one face of the film itself, so it says nothing of nucleation on another material. Its values are calculated, and use a measurement only where they say so. The precursor and the process may never have been tried, and volatility wasn't calculated. * marks an adsorbed species, (g) a gas and (s) a solid. Formulas show which atoms are joined, and no multiple bonds.", "caveat": "In rev-vdW-DF2's tests of this slab with Cl, CO and an adatom, a finer k-mesh than the energies' moved an energy of adsorption by up to 0.03 eV (1.8%), a wider cell (where the site was the same) by 0.02 eV (1.3%), and more held layers by 0.03 eV (1.8%), where the percentages are of those energies' mean size.", "series": ["Thermal ALD on CoSi₂(110) with Si2H6, in which the metal's precursor changes", "Thermal ALD on CoSi₂(110) from Co(iPr-dad)2, in which the co-reactant changes", "Thermal ALD from Co(iPr-dad)2 and Si2H6, in which the film or its face changes"], "conditions": "Co(iPr-dad)2 at 10 Pa for 2 s, then Si2H6 at 100 Pa for 10 s, each followed by 5 s in vacuum.", "method": {"slab": "The slab was cut from the crystal at rev-vdW-DF2's lattice (a = 5.349 Å), and is 7.6 Å thick, with its lowest 60% of atoms held and Co and Si outermost. In rev-vdW-DF2 its surface energy is 16% above that of the lowest face that was tried, (111), at chemical potentials midway between those of the film's equilibria with its two neighbouring solids.", "dft": "Plane-wave PAW DFT in our DFT code. Each adsorbed fragment and each step was calculated alone on a slab about 11 to 14 Å wide. Learned potentials proposed poses and paths, and rev-vdW-DF2 gave the structures and the adsorbates' harmonic vibrations. r²SCAN+rVV10, optB88-vdW and RPBE are single points on those. optB88-vdW is close kin to rev-vdW-DF2, so their agreement shows little. RPBE has no dispersion, and can leave a molecule unbound on those structures, which acts as a false barrier to its landing, so its kinetics means little for bulky precursors.", "network": "The steps were listed by rule: the loss of each ligand, the scissions of small fragments, chosen transfers of H and of ligands, and the ways to volatile products. A step outside that list may be faster. A metal complex or silane that any of our cycles doses is taken only in the pose in which it lands, even where a step makes it on the face. Some have a form that is lower by 0.2 to about 2 eV, so such a step can be far too slow. A larger ligand breaks down only by the one or two routes that a rough search with the learned potential PET-MAD found easiest, and takes H in one order. That choice matters: for one Ru precursor, adding other cycles' carbon fragments cut the growth 7 to 600 times, and the precursor's own deposition thousands of times.", "rates": "Harmonic transition-state theory, on the adsorbates' own modes less a saddle's lowest, with those under 50 cm⁻¹ raised to that, and ideal gases with their full entropy. There's no tunnelling, and equivalent paths count once. Diffusion and a molecule's landing in its adsorbed state are assumed to have no barrier. An atom joins or leaves a solid, with no barrier, as a bare adatom. On a flat face a lone one usually lies well above the solid, so the last ligand may leave more easily at a real step or island. A metal atom can also do so with one of the face's O, as at a kink, and in a further run with one halogen. Either can give etching, which may or may not be real. Where DFT's layers of a compound film's own elements, or of Al or Zn, gather into islands, atoms also pass straight between those and the solids, which can speed etching as well as growth, though a step's values are a lone adatom's. Other atoms first have to leave theirs.", "simulation": "Our own mean-field rate equations, with 15 sites a nm² and nothing fitted to measurements, ran from the clean face for up to 100 cycles. Residues can go on building up for thousands, so even a growth that isn't marked as still changing may later fall, or stop. By-products never return, one with a metal, Si or B but no C or H leaves no faster than its vapour pressure in that functional allows (where it isn't also a reactant, and the calculated solids and 100 Pa of O2 can make it up; RPBE's is often many powers of ten above the others', and can give false etching), and the face keeps its structure. In a cycle, residues stay on top and block the face, and a solid that their chemical potentials favour is only noted. The precursor was also run by itself, on the steps that all its cycles on this face share, and once more with its metal's carbides, nitrides, oxides and phosphides free to grow and one atomic layer of the film within reach. Any carbon of its own can also become graphite, with no barrier, in a third such run, and in no other. In those three its own O, and its N except on a nitride, are crowded as its other fragments are. No other solid has a surface of its own, so the model can miss the growth of an oxide that ends a real window. The cycles ended sooner only where they repeated exactly, or were very slow to integrate. Any others are marked as still changing if their deposit varied by over 5% plus 0.005 atoms a nm² in the last 30, unless they swing. A swing's mean can depend on the time steps. The metal and each calculated compound of the film's two elements can grow, with no barrier to nucleation or to mixing, though a bare metal atom reaches a compound only through its pure solid, and one atomic layer of the earlier film can react in each cycle, or in the whole of a reactant's run by itself. Many windows rest on that depth. Si or B that nothing takes up stays adsorbed, so its dose limits itself by assumption. Bare foreign adatoms that are under 1e-20 a site name no solid, unless the face also holds islands of them, or bare carbon chains.", "crowding": "A fragment's binding weakens as in DFT's layers of it, or of one with the same two or more atoms other than H, and steeply beyond the densest, which a small cell can make too sharp for a large ligand. Any other, and NH3, is raised by the layer's spreading pressure times its van der Waals footprint, and if it's volatile by at most its binding. Any attraction in DFT's layers is left out, unless single atoms gather into islands. A gas with a calculated vapour pressure counts as volatile above 1e-4 Pa, a sharp switch that can itself start or stop the growth. Only this cycle's own layers lend their curves, so another cycle on this face may crowd the same fragment differently. A molecule that may lie on top of the layer takes almost no room, so one that evaporates slowly can pile up past a layer. A metal complex's saddle is raised as its reactants are, and any other by the mean of its two sides. There are no hydrogen bonds between unlike species, so NH3 and H2O are hindered too much. In 5678 of our rev-vdW-DF2 calculations of a fragment or a saddle in a layer of another, made after this rule was chosen, the mean rise was 0.52 eV, and 0.80 eV by this rule, whose mean error was 0.50 eV (77% of the rises' mean size). 40% of those layers were of O, CO, Cl or F, and 75% on pure metals. A full layer can jam, since a step's products need their whole size in it, which can give a false lack of growth. Growth can be very sensitive to those sizes: making one residue 7% smaller cut one cycle's a hundredfold, and giving fragments that differ only in H their own sizes, in place of one, moved some onsets by over 200 K, in several functionals alike. The model also assumes that H crowds only H, that bare metal atoms crowd only each other, that a co-reactant's own O, N, halogen, Si, B, Al or Zn species crowd only each other (but for O beside a halide or oxide precursor), and that all the rest crowd each other. In DFT's layers those groups do crowd each other. The assumption stands in for a real layer's defects and for reactions on top of it, so the groups' amounts can add up to more than a real face holds. One further run has a single group. Where a layer was calculated in two cells, and its lone fragment binds more strongly in the wider one than in the narrower, that gain is left out, as is any smaller repulsion."}, "checks_against_measurements": ["This model missed our pass mark against published processes (70% of each outcome right, and temperatures within 50 K, better than guessing their median and 75% in order). So did an earlier version, whose cases guided its changes. It ran at its own doses, on flat faces, and is fitted to no case, but wasn't built blind to any. Growth counted, self-limited or not, at any temperature that the paper tried, unless one foreign solid stayed favoured. The figures are rev-vdW-DF2's. Its new cases are too few for a pass. Of 6 processes that grew the metal, it grew it in 3, but all of those are just old cases with one more dose. In 6 that grew an oxide or a nitride, it grew no metal, but nothing else either. For 7 precursors, its temperatures of decomposition were a mean 219 K from the published ones (42% of the absolute temperature; +162 K with its sign), or 120 K (23%; +40 K) if their carbon can become graphite, against 85 K for guessing their median. Many of the published ones are only upper bounds, and one is disputed. On the old cases, which are no test of the changes, it grew the metal in 19 of the 24 that did (RPBE in 4, and rev-vdW-DF2 in 2 if every adsorbate crowds every other), and wrongly in 3 of the 11 that didn't. It was off by 78 K (16%; +58 K) in 18 lowest reported temperatures of growth, against 47 K for guessing, and by 267 K (50%; +255 K) in 8 of decomposition, or 126 K (24%; +37 K) with graphite, against 86 K. Temperatures outside 50 to 650 °C count as those ends, and without graphite 9 of the 15 precursors didn't decompose below 650 °C. Most of the processes that grew the metal burn the ligands of Ru, Rh or Ir, and none confirms the model's growth from a chloride, or of a silicide or an aluminide.", "The model also missed our pass mark on published processes for Co, Cu, Ni, Pt, W and four nitrides, with no silicide or aluminide among them. They were listed beforehand, but the model was then changed after runs on closely related cycles, and a few weren't calculated. In rev-vdW-DF2 it grew the metal in 13 of 15 that did (7 if every adsorbate crowds every other, and 4 in RPBE), though two of those were only a Cu precursor's own decomposition. The count stayed at 13 until more of nitrogen's steps were added, which made it 14, but that came after these results had been seen, so the gain is no test. It grew the metal in just 2 of 12 more that had been set aside as poorer tests. It grew a conducting nitride in 2 of 10 that did, and only from 450 °C. Of 28 that gave an oxide, another nitride or nothing, it wrongly grew the conductor in 11 (4 with that crowding), and nothing in 14. With O₂ or O₃ as the only co-reactant, all 12 processes of Co, Cu, Ni and W really gave oxides, but it gave the metal in 7. It was off by a mean 122 K (23% of the absolute temperature; +89 K with its sign) in 11 lowest reported temperatures of growth, most of all on the nitrides, against 79 K for guessing their median. In 11 temperatures of decomposition, many only bounds and none on Cu or Ni, it was off by 264 K (51%; +264 K), or 135 K (26%; +84 K) with graphite, against 66 K. Those figures count as 650 °C the 2 that didn't grow below that, and the 7 that didn't decompose (1 with graphite).", "Against the tabulated enthalpies of 26 whole reactions of 12 precursors (halides, carbonyls and RuO₄), for each molecule of precursor, the mean absolute error was 1.57 eV (47% of the mean size) in rev-vdW-DF2, 1.59 (47%) in r²SCAN+rVV10, 1.94 (57%) in optB88-vdW and 1.76 (52%) in RPBE. Every one was too far uphill in every method, so the methods' spread doesn't show this error. VASP repeated three of them in all but RPBE, and was a further 0.05 to 0.36 eV uphill (2% to 13% of the error). In rev-vdW-DF2, 93 differences between them of over 0.3 eV (5.1 on average) were 15% off, and 95% had the right sign. So rev-vdW-DF2 missed our pass mark (0.5 eV and 15%). For 3 that burn two precursors' ligands, the mean absolute error was 5.53 eV (8.9% of the mean size) in rev-vdW-DF2, 4.46 (7.1%) in r²SCAN+rVV10, 5.67 (9.1%) in optB88-vdW and 4.88 (7.8%) in RPBE. So rev-vdW-DF2 missed our pass mark (the same).", "Against 15 barriers of small molecules on Ru, Rh, Ir and NiAl, derived from measurements (three are those of functionals that match molecular beams, one of them RPBE), the mean absolute error was 0.41 eV (46% of the mean size) in rev-vdW-DF2, 0.50 (55%) in r²SCAN+rVV10, 0.35 (39%) in optB88-vdW and 0.16 (18%) in RPBE. On average rev-vdW-DF2 put the 7 from the gas 0.56 eV (77%) too low, the 5 splittings on the surface 0.29 eV (31%) too low and the 3 recombinations 0.28 eV (22%) too high. In rev-vdW-DF2, 29 differences between them of over 0.2 eV (0.87 on average) were 58% off, and 86% had the right sign. So rev-vdW-DF2 missed our pass mark (0.2 eV and 25%, with differences under 50% off and 85% right in sign). RPBE met it. Trends between faces are barely tested. No measured case had a halogen, a precursor or a large ligand, or was on Mo or a silicide.", "Against 9 binding energies of H, O and small molecules on Ru, Rh and Ir, derived from measurements, the mean absolute error was 0.33 eV (29% of the mean size) in rev-vdW-DF2, 0.49 (43%) in r²SCAN+rVV10, 0.33 (29%) in optB88-vdW and 0.29 (25%) in RPBE. In rev-vdW-DF2, all of them were too strong. RPBE's error is mostly that of NH₃ and two alkanes, which it binds too weakly or not at all. In rev-vdW-DF2, 7 differences between them of over 0.2 eV (0.61 on average) were 25% off, and 100% had the right sign. So rev-vdW-DF2 missed our pass mark (0.2 eV and 25%, with differences under 50% off and 85% right in sign). Trends between faces are barely tested. No measured case had a halogen, a precursor or a large ligand, or was on Mo or a compound."], "this_network": {"fragments": 81, "steps": {"with a saddle": 106, "with no saddle on their lowest proposed path": 3, "dropped, since a fragment of theirs falls apart by itself": 1}, "layers": 16}, "how_steps_are_given": "Each functional's list is the reaction energy and the barrier (electronic, in eV), and log10 of the rate constant per second at 200, 300 and 400 °C. All are for the bare face, and count from reactants that lie apart, so crowding changes them. A rate is the constant times each reactant's coverage, and a landing's is for one site at its dose's pressure. The bonds and the prefactor are rev-vdW-DF2's, and the prefactor goes with the electronic barrier at 300 °C. The lists of fastest steps rank only scissions, chosen transfers and desorption, and not additions or most other reverse steps, which may be faster.", "cycle": {"simulation": "rev-vdW-DF2's at 400 °C", "outcome": "no growth of CoSi2, with solid C favoured", "route": "A closed route for one unit of film, which doesn't run at any useful rate. It's pieced together from the commonest steps in any of that simulation's cycles, with a preference for taking up a co-reactant and for ordinary by-products.", "net": {"reaction": "Co(iPr-dad)2(g) + Si2H6(g) → CoSi2(s) + 4 CH3CCH(g) + 4 HCN(g) + 9 H2(g)", "electronic energy, and free energy at 200, 300 and 400 °C with each gas at 1 bar, in eV": {"rev-vdW-DF2": [14.25, 1.74, -0.43, -2.61], "r²SCAN+rVV10": [15.97, 3.46, 1.29, -0.89], "optB88-vdW": [14.24, 1.73, -0.44, -2.62], "RPBE": [11.68, -0.83, -3.0, -5.18]}, "agreement": "The functionals disagree on the sign at 300 °C, where they differ by up to 4.29 eV, or 333% of its mean size.", "by_other_methods": {"about": "Enthalpy at 298 K, partly from measurement. The gases and the solid's free atoms are in each method, in Gaussians, with rev-vdW-DF2's vibrations. The atoms condense by their elements' measured enthalpies of sublimation (CRC Handbook, 2000), and a compound forms from its elements in rev-vdW-DF2. It has no spin–orbit coupling, whose lowering of a heavy atom would put deposition further downhill. No rate or simulation uses it. Against the tabulated enthalpies of 12 reductions of gaseous halides and oxides by H₂, the mean absolute error was 0.46 eV (20% of the mean size) in ωB97M-V, 0.55 (23%) in ωB97M(2) and 0.35 (15%) in CCSD(T). So ωB97M-V missed our pass mark (0.5 eV and 15%). On the 26 reactions by which the slabs' methods were checked, the mean absolute error was 0.72 eV (21% of the mean size) in ωB97M-V, 0.85 (25%) in ωB97M(2) and 0.32 (9.4%) in CCSD(T). On the 3 that burn ligands, the mean absolute error was 1.68 eV (2.7% of the mean size) in ωB97M-V, 1.68 (2.7%) in ωB97M(2) and 0.32 (2.1%) in CCSD(T) (on the 1 that gave a value). No scored case had Rh or Ir. The double hybrid ωB97M(2) can break down on Ni and Co complexes: it gives 4.0 eV for Ni(CO)4 → Ni + 4 CO, over twice CCSD(T)'s 1.9. No scored case had Co.", "enthalpy_at_25_°C_eV": {"ωB97M-V": 11.84, "ωB97M(2)": 11.69}}}, "doses": [{"dose": "Co(iPr-dad)2", "sum": "Co(iPr-dad)2(g) + 2 Si* → CoSi2(s) + 4 CH3CCH(g) + 4 HCN(g) + 6 H2(g)", "steps": [{"step": "Co(iPr-dad)2(g) → Co(iPr-dad)2*", "rev-vdW-DF2": [-1.9, 0.0, 3.6, 3.6, 3.6], "r²SCAN+rVV10": [-2.29, 0.0, 3.6, 3.6, 3.6], "optB88-vdW": [-2.06, 0.0, 3.6, 3.6, 3.6], "RPBE": [1.47, 1.47, -23.5, -20.6, -18.5]}, {"step": "Co(iPr-dad)2* → Co(CH3CH(CH3)NCHCNCH(CH3)CH3)(iPr-dad)* + H*", "rev-vdW-DF2": [-1.77, 0.91, 7.1, 8.5, 9.5], "r²SCAN+rVV10": [-1.58, 1.43, 1.6, 4.0, 5.6], "optB88-vdW": [-1.58, 0.98, 6.4, 7.9, 9.0], "RPBE": [-1.65, 0.14, 13.0, 13.1, 13.1], "bonds_at_the_saddle": "C–H 1.54 Å", "log10_prefactor": 16.6}, {"step": "Co(CH3CH(CH3)NCHCNCH(CH3)CH3)(iPr-dad)* → Co(iPr-dad)* + CH3CH(CH3)NCHCNCH(CH3)CH3*", "rev-vdW-DF2": [-2.17, 0.87, 4.5, 5.9, 6.9], "r²SCAN+rVV10": [-2.4, 0.62, 7.2, 8.1, 8.8], "optB88-vdW": [-2.01, 1.01, 3.0, 4.7, 5.9], "RPBE": [-2.37, 1.21, 0.9, 2.9, 4.3], "bonds_at_the_saddle": "Co–N 2.30 Å", "log10_prefactor": 13.6}, {"step": "Co(iPr-dad)* → Co* + iPr-dad*", "note": "Its lowest proposed path had no saddle. Any further barrier is the height of a pose on that path over the lowest one.", "rev-vdW-DF2": [-0.3, 0.5, 8.2, 9.2, 9.9], "r²SCAN+rVV10": [-0.36, 0.62, 6.9, 8.2, 9.0], "optB88-vdW": [-0.29, 0.47, 8.5, 9.4, 10.1], "RPBE": [-0.17, 0.26, 10.8, 11.3, 11.7], "log10_prefactor": 13.6}, {"step": "iPr-dad* → CH3CH(CH3)NCHCNCH(CH3)CH3* + H*", "rev-vdW-DF2": [-0.14, 0.48, 10.1, 10.8, 11.2], "r²SCAN+rVV10": [-0.25, 0.6, 8.9, 9.7, 10.3], "optB88-vdW": [-0.13, 0.55, 9.4, 10.1, 10.7], "RPBE": [-0.34, 0.58, 9.1, 9.9, 10.5], "bonds_at_the_saddle": "C–H 1.71 Å", "log10_prefactor": 15.0}, {"step": "CH3CH(CH3)NCHCNCH(CH3)CH3* → CH3CH(CH3)NCHCNC(CH3)CH3* + H*", "times": "2", "rev-vdW-DF2": [0.36, 1.05, 3.2, 4.8, 6.0], "r²SCAN+rVV10": [0.28, 1.07, 2.9, 4.6, 5.8], "optB88-vdW": [0.42, 1.14, 2.2, 4.0, 5.3], "RPBE": [0.67, 1.29, 0.6, 2.7, 4.2], "bonds_at_the_saddle": "C–H 1.75 Å", "log10_prefactor": 14.0}, {"step": "CH3CH(CH3)NCHCNC(CH3)CH3* → CH3CH(CH2)NCHCNC(CH3)CH3* + H*", "times": "2", "rev-vdW-DF2": [0.2, 0.9, 3.9, 5.3, 6.4], "r²SCAN+rVV10": [0.03, 0.83, 4.6, 6.0, 6.9], "optB88-vdW": [0.23, 1.02, 2.6, 4.3, 5.4], "RPBE": [0.1, 1.06, 2.1, 3.9, 5.1], "bonds_at_the_saddle": "C–H 1.53 Å", "log10_prefactor": 13.3}, {"step": "CH3CH(CH2)NCHCNC(CH3)CH3* → CH3CH(CH)NCHCNC(CH3)CH3* + H*", "times": "2", "rev-vdW-DF2": [0.11, 0.52, 9.0, 9.7, 10.3], "r²SCAN+rVV10": [-0.01, 0.49, 9.4, 10.1, 10.6], "optB88-vdW": [0.17, 0.59, 8.3, 9.1, 9.8], "RPBE": [0.17, 0.52, 9.0, 9.7, 10.3], "bonds_at_the_saddle": "C–H 1.65 Å", "log10_prefactor": 14.3}, {"step": "CH3CH(CH)NCHCNC(CH3)CH3* → CH3C(CH3)NCCHN* + CH3CHCH*", "times": "2", "rev-vdW-DF2": [-0.4, 0.73, 6.2, 7.5, 8.4], "r²SCAN+rVV10": [-0.42, 0.75, 6.0, 7.3, 8.3], "optB88-vdW": [-0.39, 0.73, 6.2, 7.5, 8.4], "RPBE": [-0.58, 0.71, 6.5, 7.7, 8.6], "bonds_at_the_saddle": "C–N 2.01 Å", "log10_prefactor": 13.9}, {"step": "CH3C(CH3)NCCHN* → CH3C(CH2)NCCHN* + H*", "times": "2", "rev-vdW-DF2": [0.33, 1.02, 2.3, 4.0, 5.2], "r²SCAN+rVV10": [0.14, 1.03, 2.3, 3.9, 5.1], "optB88-vdW": [0.42, 1.04, 2.2, 3.9, 5.1], "RPBE": [0.58, 1.33, -0.9, 1.3, 2.9], "bonds_at_the_saddle": "C–H 1.63 Å", "log10_prefactor": 13.0}, {"step": "CH3C(CH2)NCCHN* → CH3C(CH)NCCHN* + H*", "times": "2", "rev-vdW-DF2": [-0.07, 0.33, 10.7, 11.2, 11.5], "r²SCAN+rVV10": [-0.11, 0.33, 10.7, 11.2, 11.5], "optB88-vdW": [-0.07, 0.36, 10.4, 10.9, 11.3], "RPBE": [-0.04, 0.36, 10.4, 10.9, 11.3], "bonds_at_the_saddle": "C–H 1.70 Å", "log10_prefactor": 14.1}, {"step": "CH3C(CH)NCCHN* → CH2C(CH)NCCHN* + H*", "times": "2", "rev-vdW-DF2": [0.41, 0.89, 3.9, 5.3, 6.3], "r²SCAN+rVV10": [0.19, 0.8, 4.9, 6.1, 7.0], "optB88-vdW": [0.47, 1.01, 2.7, 4.3, 5.4], "RPBE": [0.87, 0.1, 2.2, 3.6], "bonds_at_the_saddle": "C–H 1.55 Å", "log10_prefactor": 13.2}, {"step": "CH2C(CH)NCCHN* → CH2C(C)NCCHN* + H*", "times": "2", "rev-vdW-DF2": [0.96, 1.51, -0.7, 1.9, 3.7], "r²SCAN+rVV10": [0.94, 1.58, -1.5, 1.2, 3.1], "optB88-vdW": [1.01, 1.55, -1.2, 1.5, 3.3], "RPBE": [1.13, 1.72, -2.9, 0.0, 2.1], "bonds_at_the_saddle": "C–H 1.76 Å", "log10_prefactor": 15.1}, {"step": "CH2C(C)NCCHN* → CHC(C)NCCHN* + H*", "times": "2", "rev-vdW-DF2": [0.22, 0.56, 8.1, 9.0, 9.6], "r²SCAN+rVV10": [0.18, 0.62, 7.5, 8.5, 9.2], "optB88-vdW": [0.23, 0.6, 7.7, 8.6, 9.3], "RPBE": [0.25, 0.61, 7.6, 8.6, 9.3], "bonds_at_the_saddle": "C–H 1.79 Å", "log10_prefactor": 13.9}, {"step": "CHC(C)NCCHN* → CHC(C)N* + CCHN*", "times": "2", "rev-vdW-DF2": [-1.05, 0.82, 5.1, 6.5, 7.5], "r²SCAN+rVV10": [-1.14, 0.89, 4.3, 5.8, 6.9], "optB88-vdW": [-1.17, 0.82, 5.0, 6.5, 7.5], "RPBE": [-1.08, 0.79, 5.4, 6.8, 7.8], "bonds_at_the_saddle": "N–C 1.81 Å", "log10_prefactor": 13.7}, {"step": "CHC(C)N* → CHCC* + N*", "times": "2", "rev-vdW-DF2": [0.85, 1.34, -0.4, 2.1, 3.8], "r²SCAN+rVV10": [0.73, 1.36, -0.6, 1.9, 3.7], "optB88-vdW": [0.8, 1.29, 0.2, 2.6, 4.2], "RPBE": [0.81, 1.36, -0.5, 2.0, 3.7], "bonds_at_the_saddle": "C–N 2.15 Å", "log10_prefactor": 13.9}, {"step": "CCHN* → CHC* + N*", "times": "2", "rev-vdW-DF2": [0.66, 1.08, 2.2, 4.1, 5.5], "r²SCAN+rVV10": [0.46, 0.95, 3.6, 5.3, 6.5], "optB88-vdW": [0.61, 1.05, 2.4, 4.3, 5.7], "RPBE": [0.68, 1.17, 1.2, 3.3, 4.8], "bonds_at_the_saddle": "C–N 2.14 Å", "log10_prefactor": 13.6}, {"step": "CHCC* → C2* + CH*", "times": "2", "rev-vdW-DF2": [0.5, 1.64, -4.0, -1.0, 1.1], "r²SCAN+rVV10": [0.31, 1.75, -5.1, -2.0, 0.3], "optB88-vdW": [0.46, 1.6, -3.5, -0.6, 1.4], "RPBE": [0.43, 1.61, -3.6, -0.7, 1.3], "bonds_at_the_saddle": "C–C 2.26 Å", "log10_prefactor": 13.4}, {"step": "C2* → 2 C*", "times": "2", "rev-vdW-DF2": [0.64, 1.59, -3.5, -0.6, 1.4], "r²SCAN+rVV10": [0.49, 1.84, -6.2, -2.8, -0.5], "optB88-vdW": [0.66, 1.55, -3.1, -0.3, 1.7], "RPBE": [0.55, 1.69, -4.5, -1.5, 0.7], "bonds_at_the_saddle": "C–C 2.17 Å", "log10_prefactor": 13.3}, {"step": "C* + N* → CN*", "times": "4", "rev-vdW-DF2": [-0.33, 1.0, 2.4, 4.3, 5.5], "r²SCAN+rVV10": [-0.25, 1.32, -1.0, 1.5, 3.2], "optB88-vdW": [-0.24, 1.02, 2.3, 4.1, 5.4], "RPBE": [-0.41, 1.07, 1.7, 3.7, 5.0], "bonds_at_the_saddle": "C–N 2.11 Å", "log10_prefactor": 13.1}, {"step": "Co* → Co(s)", "reaction_energy_eV": {"rev-vdW-DF2": 1.18, "r²SCAN+rVV10": 1.08, "optB88-vdW": 1.07, "RPBE": 1.26}}, {"step": "1/2 Co(s) + Si* → 1/2 CoSi2(s)", "times": "2", "reaction_energy_eV": {"rev-vdW-DF2": -0.68, "r²SCAN+rVV10": -0.55, "optB88-vdW": -0.61, "RPBE": -0.56}}, {"step": "CH3CHCH* → CH3CCH* + H*", "times": "4", "rev-vdW-DF2": [0.15, 0.77, 5.6, 6.8, 7.7], "r²SCAN+rVV10": [-0.06, 0.69, 6.5, 7.5, 8.3], "optB88-vdW": [0.21, 0.85, 4.8, 6.1, 7.1], "RPBE": [0.28, 0.86, 4.7, 6.0, 7.0], "bonds_at_the_saddle": "C–H 1.42 Å", "log10_prefactor": 13.6}, {"step": "CH3CCH* → CH3CCH(g)", "times": "4", "rev-vdW-DF2": [2.52, 2.52, -8.2, -3.6, -0.5], "r²SCAN+rVV10": [2.87, 2.87, -11.9, -6.7, -3.1], "optB88-vdW": [2.44, 2.44, -7.3, -2.9, 0.1], "RPBE": [1.69, 1.69, 0.7, 3.6, 5.7], "log10_prefactor": 18.5}, {"step": "CHC* + H* → C2H2*", "times": "2", "rev-vdW-DF2": [-1.01, 0.82, 4.9, 6.4, 7.4], "r²SCAN+rVV10": [-0.97, 0.94, 3.6, 5.3, 6.4], "optB88-vdW": [-1.03, 0.9, 4.0, 5.6, 6.7], "RPBE": [-1.07, 0.85, 4.6, 6.1, 7.1], "bonds_at_the_saddle": "C–H 1.60 Å", "log10_prefactor": 13.6}, {"step": "C2H2* + CH* → CHCHCH*", "times": "2", "rev-vdW-DF2": [-0.79, 1.43, -1.4, 1.2, 3.0], "r²SCAN+rVV10": [-0.64, 1.68, -4.1, -1.0, 1.1], "optB88-vdW": [-0.81, 1.39, -1.0, 1.5, 3.3], "RPBE": [-0.76, 1.48, -1.9, 0.8, 2.7], "bonds_at_the_saddle": "C–C 2.43 Å", "log10_prefactor": 13.8}, {"step": "CHCHCH* + H* → CH2CHCH*", "times": "2", "rev-vdW-DF2": [0.37, 0.6, 2.9, 4.6], "r²SCAN+rVV10": [0.55, 1.42, -1.2, 1.5, 3.3], "optB88-vdW": [0.32, 1.29, 0.2, 2.6, 4.3], "RPBE": [0.28, 1.2, 1.2, 3.4, 5.0], "bonds_at_the_saddle": "C–H 1.77 Å", "log10_prefactor": 13.9}, {"step": "CH2CHCH* + H* → CH3CHCH*", "times": "2", "rev-vdW-DF2": [-0.06, 0.85, 4.4, 6.0, 7.1], "r²SCAN+rVV10": [0.14, 1.02, 2.7, 4.6, 5.9], "optB88-vdW": [-0.11, 0.89, 4.0, 5.6, 6.8], "RPBE": [-0.26, 0.84, 4.5, 6.1, 7.2], "bonds_at_the_saddle": "C–H 1.60 Å", "log10_prefactor": 13.5}, {"step": "CN* + H* → HCN*", "times": "4", "rev-vdW-DF2": [-0.37, 0.52, 7.4, 8.3, 9.0], "r²SCAN+rVV10": [-0.22, 0.87, 3.7, 5.3, 6.4], "optB88-vdW": [-0.38, 0.52, 7.4, 8.3, 9.0], "RPBE": [-0.41, 0.55, 7.1, 8.1, 8.8], "bonds_at_the_saddle": "C–H 1.75 Å", "log10_prefactor": 12.9}, {"step": "HCN* → HCN(g)", "times": "4", "rev-vdW-DF2": [1.46, 1.46, 2.2, 4.8, 6.6], "r²SCAN+rVV10": [1.75, 1.75, -0.9, 2.2, 4.4], "optB88-vdW": [1.39, 1.39, 3.0, 5.4, 7.1], "RPBE": [0.78, 0.78, 9.4, 10.7, 11.7], "log10_prefactor": 17.6}, {"step": "2 H* → H2*", "times": "6", "rev-vdW-DF2": [0.13, 0.34, 10.7, 11.4, 11.8], "r²SCAN+rVV10": [0.29, 0.49, 9.2, 10.1, 10.7], "optB88-vdW": [0.09, 0.34, 10.7, 11.4, 11.8], "RPBE": [0.07, 0.31, 11.1, 11.7, 12.1], "bonds_at_the_saddle": "H–H 1.38 Å", "log10_prefactor": 14.4}, {"step": "H2* → H2(g)", "times": "6", "rev-vdW-DF2": [0.39, 0.39, 11.3, 11.8, 12.2], "r²SCAN+rVV10": [0.52, 0.52, 9.9, 10.7, 11.2], "optB88-vdW": [0.36, 0.36, 11.6, 12.1, 12.4], "RPBE": [0.22, 0.22, 13.0, 13.1, 13.1], "log10_prefactor": 15.3}]}, {"dose": "Si2H6", "sum": "Si2H6(g) → 3 H2(g) + 2 Si*", "steps": [{"step": "Si2H6(g) → 2 SiH2* + 2 H*", "note": "No minimum was found for Si2H6*, whose pieces stand for it.", "rev-vdW-DF2": [-2.1, 0.0, 5.0, 5.0, 4.9], "r²SCAN+rVV10": [-2.85, 0.0, 5.0, 5.0, 4.9], "optB88-vdW": [-1.72, 0.0, 5.0, 5.0, 4.9], "RPBE": [-1.16, 0.0, 5.0, 5.0, 4.9]}, {"step": "SiH2* → SiH* + H*", "times": "2", "rev-vdW-DF2": [-0.36, 0.02, 12.9, 12.9, 12.9], "r²SCAN+rVV10": [-0.53, 0.0, 13.0, 13.1, 13.1], "optB88-vdW": [-0.28, 0.09, 12.2, 12.3, 12.4], "RPBE": [-0.4, 0.0, 13.0, 13.1, 13.1], "bonds_at_the_saddle": "Si–H 2.02 Å", "log10_prefactor": 13.1}, {"step": "SiH* → Si* + H*", "times": "2", "rev-vdW-DF2": [0.36, 0.63, 7.0, 8.1, 8.9], "r²SCAN+rVV10": [0.41, 0.77, 5.5, 6.9, 7.9], "optB88-vdW": [0.27, 0.56, 7.8, 8.8, 9.5], "RPBE": [0.41, 0.68, 6.4, 7.7, 8.5], "bonds_at_the_saddle": "Si–H 2.20 Å", "log10_prefactor": 13.7}, {"step": "2 H* → H2*", "times": "3", "values": "as above"}, {"step": "H2* → H2(g)", "times": "3", "values": "as above"}]}]}, "competing_reactions": {"fastest_steps_of_each_reactant_and_ligand": {"Co(iPr-dad)2*": [{"step": "Co(iPr-dad)2* → Co(CH3CH(CH3)NCHCNCH(CH3)CH3)(iPr-dad)* + H*", "values": "as above"}, {"step": "Co(iPr-dad)2* → Co(iPr-dad)2(g)", "rev-vdW-DF2": [1.9, 1.9, 4.3, 7.7, 10.0], "r²SCAN+rVV10": [2.29, 2.29, 0.1, 4.2, 7.1], "optB88-vdW": [2.06, 2.06, 2.6, 6.3, 8.8], "RPBE": [-1.47, 0.0, 13.0, 13.1, 13.1], "log10_prefactor": 24.4}, {"step": "Co(iPr-dad)2* → Co(iPr-dad)* + iPr-dad*", "rev-vdW-DF2": [-3.81, 0.89, 5.5, 7.0, 8.2], "r²SCAN+rVV10": [-3.72, 0.59, 8.6, 9.6, 10.4], "optB88-vdW": [-3.46, 0.92, 5.1, 6.8, 7.9], "RPBE": [-3.68, 0.52, 9.4, 10.3, 10.9], "bonds_at_the_saddle": "Co–N 2.42 Å", "log10_prefactor": 14.8}], "iPr-dad*": [{"step": "iPr-dad* → CH3CH(CH3)NCHCNCH(CH3)CH3* + H*", "values": "as above"}, {"step": "iPr-dad* → iPr-dad(g)", "rev-vdW-DF2": [2.69, 2.69, -7.6, -2.7, 0.6], "r²SCAN+rVV10": [3.12, 3.12, -12.1, -6.5, -2.6], "optB88-vdW": [2.74, 2.74, -8.0, -3.1, 0.3], "RPBE": [0.35, 0.35, 13.0, 13.1, 13.1], "log10_prefactor": 21.0}]}, "the_precursor_alone": {"about": "One dose and purge of the precursor on the clean face at 400 °C, in rev-vdW-DF2's simulation.", "gases_given_off_less_taken_up_per_nm2": {"H2(g)": 9.2, "Co(iPr-dad)2(g)": -0.72, "HCN(g)": 0.61, "CH3CCH(g)": 0.029}, "left_on_each_nm2": {"Si*": 7.4, "Co*": 3.8, "CHC(C)N*": 2.2, "C2*": 1.1, "CHCHCH*": 0.55, "CHCC*": 0.09}, "one_of_its_routes": "Co(iPr-dad)2(g) → Co* + 4 CHC(C)N* + 14 H2(g) + 2 C2*", "steps": [{"step": "Co(iPr-dad)2(g) → Co(iPr-dad)2*", "values": "as above"}, {"step": "Co(iPr-dad)2* → Co(CH3CH(CH3)NCHCNCH(CH3)CH3)(iPr-dad)* + H*", "values": "as above"}, {"step": "Co(CH3CH(CH3)NCHCNCH(CH3)CH3)(iPr-dad)* → Co(iPr-dad)* + CH3CH(CH3)NCHCNCH(CH3)CH3*", "values": "as above"}, {"step": "Co(iPr-dad)* → Co* + iPr-dad*", "values": "as above"}, {"step": "iPr-dad* → CH3CH(CH3)NCHCNCH(CH3)CH3* + H*", "values": "as above"}, {"step": "CH3CH(CH3)NCHCNCH(CH3)CH3* → CH3CH(CH3)NCHCNC(CH3)CH3* + H*", "times": "2", "values": "as above"}, {"step": "CH3CH(CH3)NCHCNC(CH3)CH3* → CH3CH(CH2)NCHCNC(CH3)CH3* + H*", "times": "2", "values": "as above"}, {"step": "CH3CH(CH2)NCHCNC(CH3)CH3* → CH3CH(CH)NCHCNC(CH3)CH3* + H*", "times": "2", "values": "as above"}, {"step": "CH3CH(CH)NCHCNC(CH3)CH3* → CH3C(CH3)NCCHN* + CH3CHCH*", "times": "2", "values": "as above"}, {"step": "CH3C(CH3)NCCHN* → CH3C(CH2)NCCHN* + H*", "times": "2", "values": "as above"}, {"step": "CH3C(CH2)NCCHN* → CH3C(CH)NCCHN* + H*", "times": "2", "values": "as above"}, {"step": "CH3C(CH)NCCHN* → CH2C(CH)NCCHN* + H*", "times": "2", "values": "as above"}, {"step": "CH2C(CH)NCCHN* → CH2C(C)NCCHN* + H*", "times": "2", "values": "as above"}, {"step": "CH2C(C)NCCHN* → CHC(C)NCCHN* + H*", "times": "2", "values": "as above"}, {"step": "CHC(C)NCCHN* → CHC(C)N* + CCHN*", "times": "2", "values": "as above"}, {"step": "CH3CHCH* → CH3CCH* + H*", "times": "2", "values": "as above"}, {"step": "CH3CCH* → CH3CC* + H*", "times": "2", "rev-vdW-DF2": [0.93, 1.73, -3.1, -0.2, 1.9], "r²SCAN+rVV10": [0.89, 1.82, -4.1, -1.0, 1.2], "optB88-vdW": [0.94, 1.83, -4.2, -1.1, 1.1], "RPBE": [0.95, 1.79, -3.7, -0.7, 1.5], "bonds_at_the_saddle": "C–H 1.59 Å", "log10_prefactor": 15.1}, {"step": "CH3CC* → CH2CC* + H*", "times": "2", "rev-vdW-DF2": [0.35, 1.19, 1.0, 3.0, 4.4], "r²SCAN+rVV10": [0.24, 1.26, 0.3, 2.4, 3.9], "optB88-vdW": [0.32, 1.32, -0.4, 1.8, 3.3], "RPBE": [0.42, 1.41, -1.3, 1.1, 2.7], "bonds_at_the_saddle": "C–H 1.70 Å", "log10_prefactor": 13.4}, {"step": "CH2CC* → CHCC* + H*", "times": "2", "rev-vdW-DF2": [0.01, 0.68, 7.3, 8.4, 9.1], "r²SCAN+rVV10": [-0.14, 0.66, 7.5, 8.5, 9.2], "optB88-vdW": [0.11, 0.8, 6.1, 7.3, 8.2], "RPBE": [0.23, 0.86, 5.4, 6.8, 7.7], "bonds_at_the_saddle": "C–H 1.61 Å", "log10_prefactor": 14.4}, {"step": "CCHN* → CHC* + N*", "times": "2", "values": "as above"}, {"step": "CHCC* + N* → CHC(C)N*", "times": "2", "rev-vdW-DF2": [-0.85, 0.5, 7.3, 8.2, 8.9], "r²SCAN+rVV10": [-0.73, 0.63, 5.9, 7.0, 7.8], "optB88-vdW": [-0.8, 0.48, 7.5, 8.3, 9.0], "RPBE": [-0.81, 0.54, 6.8, 7.8, 8.5], "bonds_at_the_saddle": "C–N 2.15 Å", "log10_prefactor": 12.6}, {"step": "CHC* → C2* + H*", "times": "2", "rev-vdW-DF2": [0.43, 1.29, 0.8, 3.1, 4.6], "r²SCAN+rVV10": [0.31, 1.4, -0.4, 2.0, 3.7], "optB88-vdW": [0.41, 1.31, 0.6, 2.9, 4.5], "RPBE": [0.49, 1.3, 0.7, 2.9, 4.5], "bonds_at_the_saddle": "C–H 1.61 Å", "log10_prefactor": 14.4}, {"step": "2 H* → H2*", "times": "14", "values": "as above"}, {"step": "H2* → H2(g)", "times": "14", "values": "as above"}]}, "by_thermodynamics": {"about": "Each reactant's most favourable overall reaction by itself or with the film, whatever its rate, among the calculated solids and this network's gases, by rev-vdW-DF2's free energy at 300 °C.", "Co(iPr-dad)2": {"reaction": "20 CoSi2(s) + Co(iPr-dad)2(g) → Si3N4(s) + 21 CoSi(s) + 16 SiC(s) + 16 H2(g)", "electronic energy, and free energy at 200, 300 and 400 °C with each gas at 1 bar, in eV": {"rev-vdW-DF2": [-11.23, -21.73, -23.21, -24.68], "r²SCAN+rVV10": [-10.96, -21.47, -22.94, -24.41], "optB88-vdW": [-12.04, -22.54, -24.02, -25.49], "RPBE": [-5.83, -16.33, -17.81, -19.28]}, "agreement": "The functionals agree on the sign at 300 °C, where they differ by up to 6.21 eV, or 28% of its mean size."}, "Si2H6": {"reaction": "Si2H6(g) → 2 Si(s) + 3 H2(g)", "electronic energy, and free energy at 200, 300 and 400 °C with each gas at 1 bar, in eV": {"rev-vdW-DF2": [-0.58, -1.56, -1.74, -1.92], "r²SCAN+rVV10": [-0.48, -1.46, -1.64, -1.82], "optB88-vdW": [-0.52, -1.49, -1.67, -1.86], "RPBE": [-0.12, -1.1, -1.28, -1.46]}, "agreement": "The functionals agree on the sign at 300 °C, where they differ by up to 0.46 eV, or 29% of its mean size."}}, "decomposition_in_the_gas": {"method": "Single points in Gaussian bases in our DFT code, on PBE0-D3(BJ) structures, for the single steps that a search with the learned potential OrbMol-v2 found likeliest. Saddles have transition-state theory's rates, and bonds that break without one a ceiling, from rejoining at every collision. The rates are for 10 Pa of the vapour in 100 Pa of N2, and are forward ones alone, so less is lost where the products rejoin. Surfaces, chains and routes of several steps aren't counted, and can be far faster. Against 5 measured rates of silanes' and aluminium alkyls' eliminations at high pressure, the rates were off by a mean factor of 18.1 in ωB97M-V, 19.8 in PBE0-D3(BJ) and 86.0 in r²SCAN-D4. As free-energy barriers, in ωB97M-V, 8 differences between them of over 0.2 eV (0.68 on average) were 29% off, and 100% had the right sign. So ωB97M-V missed our pass mark (tenfold, with differences under 50% off and 85% right in sign). No transition metal's rate was checked, nor the slowing at low pressure. These rates aren't in the simulation.", "Co(iPr-dad)2": {"fastest_at_400_°C": "Co(iPr-dad)2 → Co(CH3CH(CH3)NCHCHNCHCH3)(iPr-dad) + CH3", "doubts": ["The total lacks Co(iPr-dad)2 → Co(CH3CH(CH3)NCHCHNH)(iPr-dad) + CH3CHCH2, which has no rate but may be faster."], "log10 of a ceiling on the calculated channels' forward rate per second at 200, 300 and 400 °C": {"ωB97M-V": [-4.6, -0.4, 2.6], "PBE0-D3(BJ)": [-3.8, 0.3, 3.2], "r²SCAN-D4": [-2.3, 1.6, 4.3], "ωB97M(2)": [-4.8, -0.5, 2.5]}}, "Si2H6": {"fastest_at_400_°C": "Si2H6 → SiH4 + SiH2", "doubts": ["Some of these results are doubtful; see the notes after them."], "log10 of the calculated channels' forward rate per second at 200, 300 and 400 °C": {"ωB97M-V": [-7.6, -3.8, -1.2], "PBE0-D3(BJ)": [-9.8, -5.4, -2.5], "r²SCAN-D4": [-9.9, -5.5, -2.6], "ωB97M(2)": [-8.0, -4.1, -1.5], "CCSD(T)": [-8.0, -4.1, -1.5]}, "notes_on_the_results": {"doubts": ["This molecule is one of the check's. At 327 °C and high pressure, ωB97M-V's rate for single molecules is 25 times too fast."]}}}}, "simulated_growth": {"about": "Simulated every 25 °C. Growth is the metal's atoms a nm² in the last cycle, and counts from 0.15. It's unlimited, as in chemical vapour deposition, if it's over 30 or if a dose of the precursor by itself still deposits over a quarter as much after 200 to 1,900 s of it, on the shared steps, which lack any traps or routes that this cycle's add. That deposit may then still be changing, by tenfold or more. What one reactant deposits otherwise is named at about that share, and etching is a net loss of the metal. Such rates assume an endless supply of gas. Self-limited growth needn't be saturated, since the cycle may clear the residues that stop a reactant by itself. A window is where growth is self-limited, the metal's share of the deposit is within 9 at.% of the film's, the precursor doesn't go on depositing with its residues, and no foreign solid is named. One is named only if it's favoured at the end of every dose (in unlimited growth, of the precursor's), among the elements and the incomplete set of compounds, nearly all binary, that were calculated. The face also has to hold over one atom a nm² of each of its foreign elements, even if only in whole ligands, so a solid may be favoured within a window too. Of several, the one that gains most for each of its atoms is named, though another may be more stable. All four functionals put every checked deposition from a halide, a carbonyl or RuO4 too far uphill, by about half of its enthalpy's mean size, so a lack of growth, or etching, may be false even where they agree.", "doubt": "The precursor's carbon has no sink in the model's main runs, so any that stays shuts the face, and limits the growth by assumption. A lack of deposition by the precursor alone, or a window's upper end, is therefore no sign that it's stable. In the other limit, if its carbon can also become graphite with no barrier, which may be too easy, the precursor alone first goes on depositing at 500 °C in rev-vdW-DF2. Only bare C atoms and chains become graphite, so any other fragments can jam the face, and delay that by over 100 K.", "rev-vdW-DF2": {"outcomes": {"50 to 100 °C": "no growth of CoSi2, with solid Si3N4 favoured", "125 to 550 °C": "no growth of CoSi2, with solid C favoured", "575 to 650 °C": "no growth of CoSi2, with solid SiC favoured"}, "°C": [100, 150, 200, 250, 300, 350, 400], "Co in a cycle": [0, 0, 0, 0, 0, 0, 0], "Si in a cycle": [0.0094, 0, 0, 0, 0, 0, 0], "Co from the precursor alone, with no sink for its carbon": [0, 0, 0, 0, 0, 0, 0], "Co from the precursor alone, if its residues can form solids, and its carbon graphite, with no barrier": [0, 0, 0, 0, 0, 0, 0], "still_changing_in_the_last_cycle": "100 °C", "C left in broken ligands by its first dose": [16, 15, 14, 12, 12, 10, 11], "at_400_°C_where_the_cycles_give_no_growth": {"left_on_each_nm2": {"Si*": 15, "CHC(C)N*": 1.7, "CHCC*": 1.5, "C2*": 0.81}, "most_limiting_step": "The face is still slowly filling with C, of which the doses remove less than they bring."}}, "r²SCAN+rVV10": {"outcomes": {"50 to 425 °C": "no growth of CoSi2, with solid Si3N4 favoured", "450 to 650 °C": "no growth of CoSi2, with solid SiC favoured"}, "°C": [100, 150, 200, 250, 300, 350, 400], "Co in a cycle": [0, 0, 0, 0, 0, 0, 0], "Si in a cycle": [0, 0, 0, 0, 0, 0, 0], "Co from the precursor alone, with no sink for its carbon": [0, 0, 0, 0, 0, 0, 0], "Co from the precursor alone, if its residues can form solids, and its carbon graphite, with no barrier": [0, 0, 0, 0, 0, 0, 0], "still_changing_in_the_last_cycle": "75 °C", "C left in broken ligands by its first dose": [15, 15, 15, 13, 12, 12, 11], "at_400_°C_where_the_cycles_give_no_growth": {"left_on_each_nm2": {"Si*": 15, "CHC(C)N*": 2.3, "C2*": 1.6, "N*": 1.0}, "most_limiting_step": "Co(iPr-dad)2* → Co(iPr-dad)* + iPr-dad*, in the dose and purge of Co(iPr-dad)2. Its barrier on the bare face is 0.59 eV. Made ten times faster both ways, it raises the growth a few cycles later from 5.8e-08 to 5.7e-07, the most of 31 tried that pile up no residue. Over the last 20 of 200 more cycles the mean growth is 5.9e-07 with that haste, and 6e-08 without."}}, "optB88-vdW": {"outcomes": {"50 to 100 °C": "no growth of CoSi2, with solid Si3N4 favoured", "125 to 225 °C": "no growth of CoSi2, with solid C favoured", "250 °C": "no growth of CoSi2, with solid Si3N4 favoured", "275 to 650 °C": "no growth of CoSi2, with solid C favoured"}, "°C": [100, 150, 200, 250, 300, 350, 400], "Co in a cycle": [0, 0, 0, 0, 0, 0, 0], "Si in a cycle": [0, 0, 0, 0, 0, 0, 0], "Co from the precursor alone, with no sink for its carbon": [0, 0, 0, 0, 0, 0, 0], "Co from the precursor alone, if its residues can form solids, and its carbon graphite, with no barrier": [0, 0, 0, 0, 0, 0, 0.007], "still_changing_in_the_last_cycle": "275 °C", "C left in broken ligands by its first dose": [15, 15, 15, 12, 11, 9.9, 11], "at_400_°C_where_the_cycles_give_no_growth": {"left_on_each_nm2": {"Si*": 15, "CHC(C)N*": 2.2, "CHCC*": 0.92, "C2*": 0.9}, "most_limiting_step": "The face is still slowly filling with C, of which the doses remove less than they bring."}}, "RPBE": {"outcomes": {"50 to 650 °C": "no growth of CoSi2"}, "°C": [100, 150, 200, 250, 300, 350, 400], "Co in a cycle": [0, 0, 0, 0, 0, 0, 0], "Si in a cycle": [0.0083, 0, 0, 0, 0, 0, 0], "Co from the precursor alone, with no sink for its carbon": [0, 0, 0, 0, 0, 0, "etches all within reach"], "Co from the precursor alone, if its residues can form solids, and its carbon graphite, with no barrier": [0, 0, 0, 0, 0, 0, 0], "still_changing_in_the_last_cycle": "100 to 125 °C", "C left in broken ligands by its first dose": [0, 0, 0, 0, 0, 0, 0], "at_400_°C_where_the_cycles_give_no_growth": {"left_on_each_nm2": {"Si*": 15}, "most_limiting_step": "None was confirmed. Making Si2H6(g) → 2 SiH2* + 2 H* ten times faster both ways raises the growth a few cycles later from 9.3e-06 to 6.7e-05, the most of 4 tried that pile up no residue, but that gain fades. Over the last 20 of 200 more cycles the mean growth is 8.7e-07 with that haste, and 1.7e-06 without. No other step was followed so long."}}, "rev-vdW-DF2, if every adsorbate crowds every other": {"50 to 75 °C": "no growth of CoSi2", "100 °C": "no growth of CoSi2, with solid Si3N4 favoured", "125 to 225 °C": "no growth of CoSi2, with solid C favoured", "250 to 650 °C": "no growth of CoSi2"}}, "one_simulated_cycle": {"about": "Cycle 100 of rev-vdW-DF2's simulation at 400 °C, on each nm². Only the largest amounts are given.", "doses": [{"dose": "Co(iPr-dad)2", "gases_given_off_less_taken_up": {"H2(g)": 0.009}, "left_after_its_purge": {"Si*": 15, "CHC(C)N*": 1.7, "CHCC*": 1.5, "C2*": 0.82, "CHCHCH*": 0.41}, "change_in_solids": {}}, {"dose": "Si2H6", "gases_given_off_less_taken_up": {}, "left_after_its_purge": {"Si*": 15, "CHC(C)N*": 1.7, "CHCC*": 1.5, "C2*": 0.81, "CHCHCH*": 0.41}, "change_in_solids": {}}], "atoms_still_piling_up_in_each_cycle": {"C": 0.0055}}, "simulated_window_up_to_400_°C": {"rev-vdW-DF2": "none", "r²SCAN+rVV10": "none", "optB88-vdW": "none", "RPBE": "none", "agreement": "No functional has one.", "rev-vdW-DF2, if every adsorbate crowds every other": "none"}}